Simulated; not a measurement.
{"formula": "RuS2", "space_group": "Pnnm", "property": "Mössbauer parameters", "of": {"nucleus": "99Ru"}, "method": {"name": "r²SCAN", "program": "dft", "known_error": "In our tests its isomer shifts missed 11 measured ones by 0.06 mm/s on average, of a range of 1.9."}, "notes": ["The parameters are for atoms at rest. Velocities are for the γ ray of 89.4 keV. The coupling is eQVzz, for the excited level's tabulated quadrupole moment Q of +231 mb (Stone, IAEA, INDC(NDS)-0833, 2021).", "The isomer shift is against Ru metal, from the density at the nucleus by a straight line that is fitted to the measured shifts of 11 sites. Four of those are complex ions, which we calculated in salts of our own choice. We haven't compared this nucleus's calculated couplings with measured ones.", "Where the asymmetry is near 1, the signs and Vzz's axis say little."], "caution": "The crystal's structure or ground state is in some doubt; see the notes after the results.", "structure": {"cell": {"a": 4.563, "b": 5.648, "c": 3.579}, "sites": [["Ru", "2a", 0, 0, 0], ["S", "4g", 0.1969, 0.3824, 0]], "relaxed_in": "r²SCAN", "starting_structure": "a calculated one from the Alexandria database"}, "values": {"sites": {"Ru": {"isomer_shift_mm_per_s": -0.43, "quadrupole_coupling_mm_per_s": 0.35, "Vzz_1e21_V_per_m2": 4.56, "asymmetry": 0.81, "Vzz_axis": "at 50° to its shortest bond (to S)"}}}, "ground_state": {"method": "r²SCAN", "program": "dft", "energy_above_hull_meV_per_atom": 31, "magnetic_order": "none"}, "notes_on_the_results": {"notes": ["By Löwdin's projections, Ru's d orbitals hold 7.32 electrons, and dxy + dx²−y² − (dxz + dyz)/2 − dz² is +0.05, with z along the axis of Vzz. These counts move charge from anions to cations, so they compare only between sites with like neighbours, and to about 0.03 electron. A positive imbalance makes Vzz more positive, but uneven p orbitals, which aren't counted, often outweigh it.", "The remaining notes are on the crystal's structure and ground state.", "The crystal lies 31 meV per atom above another structure of this formula, a measured one (COD 9016356) in space group Pa-3.", "At its size, the gap in r²SCAN is typically 20 to 40% too narrow, by our tests, and can be under half the real one."]}, "run_times": {"this_property": ["r²SCAN single point with electric field gradients (6 atoms, 400 k-points): 7 s on 4 vCPUs (AMD EPYC).", "r²SCAN single point (6 atoms, 400 k-points): 7 s on 4 vCPUs (AMD EPYC).", "Together these used 56 vCPU-seconds."]}}